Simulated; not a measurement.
{"reaction": "[WO₂(C₆H₄O₂)(OH)(H₂O)]⁻ + C₆H₆O₂ ⇌ [WO(C₆H₄O₂)₂(OH)]⁻ + 2 H₂O", "what": "Exchange of hydroxide, oxide or water for C₆H₆O₂, to give W(VI) with 2 × catecholate, at a net charge of −1", "ligand": {"name": "catecholate", "as_a_neutral_molecule": "C₆H₆O₂", "SMILES_without_its_movable_protons,_and_with_its_donors_numbered": "[O-:1]c1ccccc1[O-:2]"}, "about": "An equilibrium in water at 25 °C and infinite dilution, of the sort that decides what wet etches, cleans and polishes dissolve and keep in solution. A complex here has one central atom, and is given in its lowest form found, with whatever number of bound waters that has. Ions and ligands are crossed to fill series, so many of these species would really precipitate, polymerise or react further, or form too slowly to be seen, and none of that is considered.", "series": ["Exchange of hydroxide, oxide or water for C₆H₆O₂, to give M(VI) with 2 × catecholate, at a net charge of −1", "Exchange of hydroxide, oxide or water for L, with a charge of 0, to give W(VI) with 2 × L, at a net charge of −1", "Exchange of hydroxide, oxide or water for C₆H₆O₂, to give W(VI) with n × catecholate, at a net charge of −1", "Exchange of hydroxide, oxide or water for C₆H₆O₂, to give W(VI) with 2 × catecholate, at a net charge of q"], "method": {"solvent": "There are two models of the water, both inside a continuum. The fuller one gives each solute 12 explicit outer waters, beyond any that are bound to its centre. The other has no outer waters. The continuum has no hydrogen bonds, and hydrates small or highly charged ions too weakly, so without outer waters a reaction that neutralises charge is often too favourable by many powers of ten.", "structures": "The learned potential OrbMol-v2, with a cheap continuum and corrections from DFT, searched the number of bound waters, the donors, the protons' places, the shape and the conformation. The lowest forms were then relaxed in B3LYP-D4 by PySCF, in C-PCM water with SMD's radii, with def2-SVP on H to F, def2-TZVP on heavier atoms (less the main groups' f functions), and diffuse functions on N, chalcogens and halogens. They were ranked by their free energy in ωB97M-V, the main method, less 8 kJ/mol for each bound water, which is our estimate of its gain from outer waters. The lowest was given outer waters, as were any close second and any likely form with one or two more bound waters, which may last only among outer ones. The lowest of those was then taken, by that method and the potential's vibrations, or by DFT's own where those were in doubt. It's used in every method. The model with no outer waters uses the form from which that cluster was begun, which needn't be its own lowest. Except under its clusters, a species is described below as it is with no outer waters.", "outer_waters": "The learned potential searched about 250 arrangements of the outer waters on that form, and B3LYP-D4 relaxed the whole of the likeliest cluster in which the solute keeps its protons and ligands. Its vibrations are from one-sided differences of DFT's forces, less the potential's estimate of their anharmonic error. A solute X has the chemical potential of X(H₂O)₁₂, less that of (H₂O)₁₂ at a twelfth of the liquid's concentration. One minimum so stands for the liquid's many arrangements. Bound waters may come off as it relaxes, which leaves more than 12 outer ones, and those further ones are subtracted at water's own chemical potential. The solute's conformation isn't searched again among the waters, so it may keep an inner hydrogen bond that they would really open. A free ligand, or an ion with only water's ligands, usually has the mean of two or three independent searches. Any CCSD(T) value with outer waters is ωB97M-V's, plus what CCSD(T) changes in the reaction without them, in which each proton is for this counted as H₃O⁺ less H₂O. There is none if a species has another form among the waters.", "free_energies": "All methods share the terms for nuclear motion: a rigid rotor with B3LYP-D4's unscaled harmonic vibrations, from differences of its forces, with Grimme's free-rotor entropy for modes under about 100 cm⁻¹. Small imaginary wavenumbers, which waters' nearly free turns often give, count as real. The terms include the spin's multiplicity and the symmetry number, which for a complex and its clusters is that of its donors on the nearest ideal polyhedron, halved if it's chiral and its ligand isn't. A linear complex has the whole molecule's, if that is larger. Other forms, conformers and orbital degeneracy aren't counted. Solutes are at 1 mol/L, and water is the pure liquid.", "stand_ins": "So it searched again, with a closed-shell element standing in for the centre, for the forms and outer waters of [WO₂(C₆H₄O₂)(OH)(H₂O)]⁻, and for the forms and outer waters of [WO(C₆H₄O₂)₂(OH)]⁻. DFT relaxed both results with the real element, and the second was taken if it was clearly lower or a new form.", "energies": "Final energies are single points by PySCF, in the def2-TZVPD basis with density fitting, in SMD's continuum of water at 25 °C, with SMD18's radii for Br and I and at least 2 Å for each metal. Elements past Kr have def2's scalar-relativistic core potentials, and there is no other relativity, no spin–orbit coupling and no counterpoise correction. The second continuum is C-PCM, with 1.2 times the van der Waals radii (1.32 Å for H, and at least 2.4 Å for metals) and no surface tensions. The values in a vacuum are on the same structures. There most ions with two or more negative charges don't bind their last electrons, which only the basis holds in. ", "water": "With outer waters, a water molecule's chemical potential is the step from (H₂O)₁₂ to (H₂O)₁₃, by the means of about 16 searches of each. Without them, it's that of one molecule in the continuum, at 55.34 mol/L.", "properties": "Charges, spins and Wiberg's bond orders are of ωB97M-V's orbitals in SMD, in intrinsic atomic orbitals that are built on the free atoms' Hartree–Fock orbitals. The frontier levels are that calculation's too, where the lowest empty one is often a diffuse state, and the dipole is about the centre of mass.", "tests": "Of 464 species that were searched again with twice the starts, 13 came out over 14 kJ/mol lower with outer waters, which is 2.5 powers of ten in a constant, and 13 as much higher. The largest fall was 25 kJ/mol. Of 925 searches of outer waters on ions that had several, 1 ended over 25 kJ/mol above their middle one, or the lower of two. Such a stray is left out, but wouldn't be noticed in a complex with a ligand, which nearly always has only one. In 189 reactions with no outer waters, ωB97M-V/def2-QZVPPD was 2.9 kJ/mol from the main method on average (4.2% of their free energies' mean size). In 189 reactions with no outer waters, ωB97M-V by Psi4 was 0.9 kJ/mol from the main method on average (1.3% of their free energies' mean size).", "runs": "The runs below include those on rival forms, whose warnings needn't apply to the forms that are used."}, "results": [{"model": "with 12 outer waters", "equation": "[WO₂(C₆H₄O₂)(OH)(H₂O)]⁻ + C₆H₆O₂ ⇌ [WO(C₆H₄O₂)₂(OH)]⁻ + 2 H₂O", "known_error": "We found too few measured constants of this sort to check it. As a rough guide, this is the check of our binding constants. Against 553 binding constants that were measured, or follow from measured constants, ωB97M-V's values with 12 outer waters were 2.5 powers of ten off on average (50% of their mean size), with a mean error of +1.8.", "scatter": "Independent searches of one solute's outer waters scatter by about 6 kJ/mol, which here is a standard deviation of about 1.5 in the value.", "log₁₀ K of exchange": {"ωB97M-V": -2.1, "PBE0-D3(BJ)": 0.3, "r²SCAN-D4": -0.1}, "agreement": "The 3 methods differ in sign, and span 2.4, or 114% of ωB97M-V's value. They share the structures and the model of the water, whose errors aren't in that spread."}, {"model": "with no outer waters", "equation": "[WO₂(C₆H₄O₂)(OH)(H₂O)]⁻ + C₆H₆O₂ ⇌ [WO(C₆H₄O₂)₂(OH)]⁻ + 2 H₂O", "known_error": "We found too few measured constants of this sort to check it. As a rough guide, this is the check of our binding constants. Against 553 binding constants that were measured, or follow from measured constants, ωB97M-V's values with no outer waters were 9.3 powers of ten off on average (185% of their mean size), with a mean error of +9.3.", "log₁₀ K of exchange": {"ωB97M-V": 1.2, "PBE0-D3(BJ)": 2.3, "r²SCAN-D4": 3.4, "LC-ωPBE-D3(BJ)": 1.1}, "agreement": "The 4 methods agree in sign, and span 2.3, or 192% of ωB97M-V's value. They share the structures and the model of the water, whose errors aren't in that spread.", "in_another_continuum": {"ωB97M-V in C-PCM": 2.6}}], "free_energy's_parts_kJ_per_mol": {"ωB97M-V energy in a vacuum": -42.1, "ωB97M-V SMD solvation": 39.4, "B3LYP-D4 nuclear motion, with spin and symmetry": -4.2, "total with no outer waters": -6.9, "ωB97M-V change to the model with outer waters": 19.1, "total with 12 outer waters": 12.1}, "species": [{"species": "[WO₂(C₆H₄O₂)(OH)(H₂O)]⁻", "spin": "singlet", "coordination_number": 6, "shape": "distorted octahedral", "opposite_each_other": ["H₂O and O", "O and phenolic O of C₆H₄O₂", "OH and phenolic O of C₆H₄O₂"], "bonds_to_the_centre": [{"donor": "phenolic O of C₆H₄O₂", "B3LYP-D4_lengths_Å": [2.0, 2.098], "ωB97M-V_bond_orders": [0.63, 0.46]}, {"donor": "O", "B3LYP-D4_lengths_Å": [1.746, 1.756], "ωB97M-V_bond_orders": [1.6, 1.58]}, {"donor": "OH", "B3LYP-D4_lengths_Å": [1.938], "ωB97M-V_bond_orders": [0.77]}, {"donor": "H₂O", "B3LYP-D4_lengths_Å": [2.502], "ωB97M-V_bond_orders": [0.14]}], "ωB97M-V_charges_e": {"W": 2.04, "C₆H₄O₂": -1.16, "OH": -0.44, "O, on average": -0.77, "H₂O": 0.1}, "most_positive_proton": {"on": "O", "ωB97M-V_charge_e": 0.426, "B3LYP-D4_bond_length_Å": 0.97}, "ωB97M-V_levels_eV": {"highest filled": -7.798, "lowest empty": 0.865}, "ωB97M-V_dipole_D": 8.86, "ωB97M-V_SMD_solvation_energy_kJ_per_mol": -282.3, "B3LYP-D4_zero_point_energy_kJ_per_mol": 341.5, "symmetry_number": 0.5, "searched": {"relaxations by the learned potential": 528, "constitutions ranked by DFT": 55, "forms that DFT began to relax": 20}, "other_forms": [{"form": "[WO₂(C₆H₄O₂)(OH)]⁻", "spin": "singlet", "shape": "trigonal bipyramidal", "donors": {"phenolic O of C₆H₄O₂": 2, "O": 2, "OH": 1}, "free_energy_above_it_with_no_outer_waters_kJ_per_mol": {"ωB97M-V": -2.8, "PBE0-D3(BJ)": -8.3, "r²SCAN-D4": -1.4, "LC-ωPBE-D3(BJ)": -6.6}}], "its_clusters_with_outer_waters": [{"hydrogen_bonds_given_to_the_outer_waters": 3, "hydrogen_bonds_taken_from_them": 5, "ωB97M-V_charge_on_them_e": -0.09, "B3LYP-D4_bonds_to_the_centre_Å": {"phenolic O of C₆H₄O₂": [2.0, 2.11], "O": [1.744, 1.766], "OH": [1.941], "H₂O": [2.372]}, "ωB97M-V_chemical_potential_less_that_with_no_outer_waters_kJ_per_mol": -10.5}]}, {"species": "C₆H₆O₂", "spin": "singlet", "the_ligands'_movable_protons_are_on": {"phenolic O": 2}, "most_positive_proton": {"on": "O", "ωB97M-V_charge_e": 0.426, "B3LYP-D4_bond_length_Å": 0.97}, "ωB97M-V_most_negative_donor's_charge_e": -0.57, "ωB97M-V_levels_eV": {"highest filled": -8.312, "lowest empty": 1.026}, "ωB97M-V_dipole_D": 3.54, "ωB97M-V_SMD_solvation_energy_kJ_per_mol": -33.1, "B3LYP-D4_zero_point_energy_kJ_per_mol": 284.4, "symmetry_number": 1, "searched": {"relaxations by the learned potential": 132, "constitutions ranked by DFT": 1, "forms that DFT began to relax": 2}, "its_clusters_with_outer_waters": [{"hydrogen_bonds_given_to_the_outer_waters": 2, "hydrogen_bonds_taken_from_them": 3, "ωB97M-V_charge_on_them_e": 0.05, "ωB97M-V_chemical_potential_less_that_with_no_outer_waters_kJ_per_mol": 5.6}, {"hydrogen_bonds_given_to_the_outer_waters": 2, "hydrogen_bonds_taken_from_them": 3, "ωB97M-V_charge_on_them_e": 0.03, "ωB97M-V_chemical_potential_less_that_with_no_outer_waters_kJ_per_mol": 10.7}, {"hydrogen_bonds_given_to_the_outer_waters": 2, "hydrogen_bonds_taken_from_them": 3, "ωB97M-V_charge_on_them_e": 0.04, "ωB97M-V_chemical_potential_less_that_with_no_outer_waters_kJ_per_mol": 4.7}]}, {"species": "[WO(C₆H₄O₂)₂(OH)]⁻", "spin": "singlet", "coordination_number": 6, "shape": "distorted octahedral", "opposite_each_other": ["O and phenolic O of C₆H₄O₂", "OH and phenolic O of C₆H₄O₂", "phenolic O of C₆H₄O₂ and phenolic O of C₆H₄O₂"], "bonds_to_the_centre": [{"donor": "phenolic O of C₆H₄O₂", "B3LYP-D4_lengths_Å": [1.97, 1.992, 2.01, 2.103], "ωB97M-V_bond_orders": [0.74, 0.66, 0.63, 0.47]}, {"donor": "O", "B3LYP-D4_lengths_Å": [1.739], "ωB97M-V_bond_orders": [1.71]}, {"donor": "OH", "B3LYP-D4_lengths_Å": [1.927], "ωB97M-V_bond_orders": [0.84]}], "ωB97M-V_charges_e": {"W": 2.09, "C₆H₄O₂, on average": -1.02, "O": -0.67, "OH": -0.38}, "most_positive_proton": {"on": "O", "ωB97M-V_charge_e": 0.415, "B3LYP-D4_bond_length_Å": 0.971}, "ωB97M-V_levels_eV": {"highest filled": -7.848, "lowest empty": -0.096}, "ωB97M-V_dipole_D": 4.9, "ωB97M-V_SMD_solvation_energy_kJ_per_mol": -214.4, "B3LYP-D4_zero_point_energy_kJ_per_mol": 502.0, "symmetry_number": 0.5, "searched": {"relaxations by the learned potential": 528, "constitutions ranked by DFT": 55, "forms that DFT began to relax": 18}, "other_forms": [{"form": "[WO₂(C₆H₄O₂)(C₆H₅O₂)(H₂O)]⁻", "spin": "singlet", "shape": "octahedral", "donors": {"phenolic O of C₆H₅O₂": 1, "phenolic O of C₆H₄O₂": 2, "O": 2, "H₂O": 1}, "the_ligands'_movable_protons_are_on": {"phenolic O": 1}, "free_energy_above_it_with_no_outer_waters_kJ_per_mol": {"ωB97M-V": 10.9, "PBE0-D3(BJ)": 13.0, "r²SCAN-D4": 20.2, "LC-ωPBE-D3(BJ)": 7.2}}, {"form": "[WO₂(C₆H₄O₂)(C₆H₆O₂)(OH)]⁻", "spin": "singlet", "shape": "octahedral", "donors": {"phenolic OH of C₆H₆O₂": 1, "phenolic O of C₆H₄O₂": 2, "O": 2, "OH": 1}, "the_ligands'_movable_protons_are_on": {"phenolic O, bound to the centre": 1, "phenolic O": 1}, "free_energy_above_it_with_no_outer_waters_kJ_per_mol": {"ωB97M-V": 15.9, "PBE0-D3(BJ)": 24.8, "r²SCAN-D4": 32.1, "LC-ωPBE-D3(BJ)": 12.7}}], "B3LYP-D4_harmonic_wavenumbers_cm⁻¹": "24 44 80 99 135 174 196 216 231 236 248 261 279 292 301 356 363 392 456 468 530 552 572 574 579 583 600 606 615 649 670 733 758 759 762 765 832 840 875 878 881 886 921 954 958 997 1000 1031 1032 1106 1110 1145 1145 1215 1227 1279 1282 1287 1306 1375 1381 1483 1487 1498 1505 1627 1636 1638 1638 3177 3179 3188 3190 3196 3199 3202 3203 3774", "B3LYP-D4_atoms_Å": "W 0.000 0.000 0.000; O -1.490 1.440 0.364; C -2.506 1.054 1.137; C -3.637 1.809 1.460; C -4.620 1.237 2.281; C -4.481 -0.068 2.775; C -3.349 -0.831 2.459; C -2.373 -0.259 1.646; O -1.222 -0.869 1.277; H -3.744 2.824 1.071; H -5.509 1.819 2.535; H -5.259 -0.495 3.412; H -3.220 -1.849 2.835; O -1.185 -0.642 -1.492; C -1.115 -0.004 -2.677; C -1.917 -0.250 -3.789; C -1.696 0.506 -4.952; C -0.693 1.482 -4.994; C 0.116 1.729 -3.873; C -0.106 0.981 -2.721; O 0.585 1.090 -1.561; H -2.697 -1.013 -3.744; H -2.318 0.328 -5.832; H -0.535 2.061 -5.907; H 0.901 2.488 -3.891; O 1.056 -1.379 0.086; O 1.153 1.132 1.050; H 0.870 2.051 1.182", "forms_compared_with_outer_waters": {"about": "Each is from its own search, and as DFT left it. Their free energies are by ωB97M-V and the learned potential's vibrations, and are unsure by about 10 kJ/mol. ", "forms": [{"form": "[WO(C₆H₄O₂)₂(OH)]⁻", "spin": "singlet", "shape": "octahedral", "donors": {"phenolic O of C₆H₄O₂": 4, "O": 1, "OH": 1}, "free_energy_kJ_per_mol": 0}, {"form": "[WO₂(C₆H₄O₂)(C₆H₅O₂)(H₂O)]⁻", "spin": "singlet", "shape": "octahedral", "donors": {"phenolic O of C₆H₅O₂": 1, "phenolic O of C₆H₄O₂": 2, "O": 2, "H₂O": 1}, "the_ligands'_movable_protons_are_on": {"phenolic O": 1}, "free_energy_kJ_per_mol": 2}]}, "its_clusters_with_outer_waters": [{"hydrogen_bonds_given_to_the_outer_waters": 1, "hydrogen_bonds_taken_from_them": 5, "ωB97M-V_charge_on_them_e": -0.15, "B3LYP-D4_bonds_to_the_centre_Å": {"phenolic O of C₆H₄O₂": [1.958, 1.997, 2.02, 2.121], "O": [1.753], "OH": [1.878]}, "ωB97M-V_chemical_potential_less_that_with_no_outer_waters_kJ_per_mol": -2.6}], "the_first_cluster's_B3LYP-D4_atoms_Å": "W 0.000 0.000 0.000; O -1.271 1.696 -0.075; C -2.308 1.682 0.763; C -3.302 2.661 0.868; C -4.318 2.491 1.823; C -4.346 1.366 2.656; C -3.356 0.377 2.550; C -2.348 0.548 1.607; O -1.325 -0.317 1.406; H -3.283 3.530 0.207; H -5.098 3.251 1.912; H -5.144 1.252 3.393; H -3.362 -0.508 3.190; O -1.293 -0.749 -1.360; C -1.163 -0.352 -2.639; C -2.032 -0.655 -3.686; C -1.740 -0.152 -4.964; C -0.605 0.636 -5.185; C 0.272 0.942 -4.132; C -0.019 0.437 -2.868; O 0.718 0.644 -1.748; H -2.919 -1.266 -3.502; H -2.413 -0.379 -5.794; H -0.396 1.022 -6.186; H 1.160 1.557 -4.287; O 0.790 -1.527 0.342; O 1.274 1.102 0.831; H 1.226 2.123 0.949; O 3.003 2.132 -1.994; H 3.521 1.756 -1.245; H 2.169 1.609 -1.950; O -0.055 -3.600 2.015; H 0.273 -2.892 1.421; H 0.608 -4.303 1.945; O 1.453 4.417 -1.410; H 2.069 3.688 -1.646; H 0.570 4.110 -1.729; O 3.306 -1.770 -0.983; H 2.433 -1.797 -0.541; H 3.106 -1.603 -1.944; O 1.257 3.626 1.193; H 1.274 4.022 0.284; H 0.413 3.908 1.618; O 4.062 0.977 -4.239; H 3.704 1.465 -3.454; H 3.654 1.404 -5.007; O 4.525 -3.693 -4.126; H 5.423 -3.494 -4.430; H 4.623 -3.915 -3.167; O 3.984 0.680 0.182; H 3.095 0.837 0.566; H 3.876 -0.199 -0.250; O 2.902 -1.473 -3.646; H 3.505 -2.195 -3.934; H 3.330 -0.630 -3.926; O 4.635 -4.119 -1.401; H 4.118 -3.313 -1.147; H 4.089 -4.870 -1.122; O -1.073 3.504 -2.099; H -1.184 2.842 -1.371; H -1.021 2.970 -2.907; O -1.047 4.270 2.577; H -1.808 3.794 2.200; H -1.300 5.206 2.532"}], "run_times": ["a search by a learned potential (OrbMol-v2, with a cheap continuum), with single points by B3LYP-D4 in C-PCM water in PySCF, 3 runs (3 to 26 atoms): 18 to 564 s each on 8 vCPUs (AMD EPYC).", "relaxation of the likeliest forms by B3LYP-D4 in C-PCM water, in PySCF, 3 runs (20 to 23 atoms): 263 to 715 s each on 8 vCPUs (AMD EPYC).", "a search by a learned potential (OrbMol-v2, with a cheap continuum), with single points and forces by B3LYP-D4 in C-PCM water in PySCF (26 atoms): 1,295 s on 8 vCPUs (AMD EPYC).", "a search by a learned potential (OrbMol-v2, with a cheap continuum and a closed-shell stand-in for the centre), with single points and forces by B3LYP-D4 in C-PCM water in PySCF (26 atoms): 1,159 s on 8 vCPUs (AMD EPYC).", "relaxation of the likeliest forms by B3LYP-D4 in C-PCM water, in PySCF, 2 runs (3 to 14 atoms): 17 to 51 s each on 4 vCPUs (AMD EPYC).", "vibrations by B3LYP-D4 in C-PCM water, in PySCF, 2 runs (3 to 14 atoms): 5 to 352 s each on 4 vCPUs (AMD EPYC).", "def2-TZVPD single points in PySCF, in four functionals in SMD water, and in ωB97M-V also in C-PCM and a vacuum, 8 runs (3 to 20 atoms): 11 to 843 s each on 4 vCPUs (AMD EPYC).", "def2-TZVPD single points in PySCF, in four functionals in SMD water, and in ωB97M-V also in C-PCM and a vacuum, 3 runs (23 to 28 atoms): 668 to 1,695 s each on 8 vCPUs (AMD EPYC).", "vibrations by B3LYP-D4 in C-PCM water, in PySCF, 3 runs (17 to 28 atoms): 303 to 1,441 s each on 16 vCPUs (AMD EPYC).", "a search for forms with more bound waters by a learned potential (OrbMol-v2, with a cheap continuum), with single points by B3LYP-D4 in C-PCM water in PySCF, 2 runs (23 to 34 atoms): 80 to 171 s each on 8 vCPUs (AMD EPYC, Intel Xeon).", "a search of outer waters by a learned potential (OrbMol-v2, with a cheap continuum), 7 runs (50 to 67 atoms): 943 to 2,314 s each on 32 vCPUs (AMD EPYC, Intel Xeon).", "relaxation with outer waters by B3LYP-D4 in C-PCM water, in PySCF, 7 runs (50 to 56 atoms): 470 to 2,275 s each on 16 vCPUs (AMD EPYC).", "a search of outer waters by a learned potential (OrbMol-v2, with a cheap continuum), with a closed-shell stand-in for the centre, 4 runs (53 to 67 atoms): 838 to 2,198 s each on 32 vCPUs (AMD EPYC, Intel Xeon).", "def2-TZVPD single points in PySCF, in three functionals in SMD water, 2 runs (53 to 56 atoms): 956 to 1,635 s each on 32 vCPUs (AMD EPYC, Intel Xeon).", "vibrations with outer waters by B3LYP-D4 in C-PCM water, in PySCF, 13 runs (50 to 64 atoms): 1,084 to 4,704 s each on 32 vCPUs (AMD EPYC, Intel Xeon).", "def2-TZVPD single points in PySCF, in three functionals in SMD water, 3 runs (50 atoms): 753 to 996 s each on 16 vCPUs (AMD EPYC, Intel Xeon).", "a search by a learned potential (OrbMol-v2, with a cheap continuum), with single points and forces by B3LYP-D4 in C-PCM water in PySCF (37 atoms): 1,472 s on 16 vCPUs (AMD EPYC).", "relaxation of the likeliest forms by B3LYP-D4 in C-PCM water, in PySCF, 2 runs (31 atoms): 1,163 to 1,775 s each on 16 vCPUs (AMD EPYC).", "a search by a learned potential (OrbMol-v2, with a cheap continuum and a closed-shell stand-in for the centre), with single points and forces by B3LYP-D4 in C-PCM water in PySCF (37 atoms): 2,608 s on 16 vCPUs (AMD EPYC).", "def2-TZVPD single points in PySCF, in four functionals in SMD water, and in ωB97M-V also in C-PCM and a vacuum, 2 runs (31 atoms): 864 to 1,215 s each on 16 vCPUs (AMD EPYC, Intel Xeon).", "vibrations by B3LYP-D4 in C-PCM water, in PySCF, 2 runs (31 atoms): 1,437 to 1,443 s each on 32 vCPUs (AMD EPYC, Intel Xeon).", "relaxation with outer waters by B3LYP-D4 in C-PCM water, in PySCF, 4 runs (64 to 67 atoms): 1,068 to 1,664 s each on 32 vCPUs (AMD EPYC).", "def2-TZVPD single points in PySCF, in three functionals in SMD water, 2 runs (64 to 67 atoms): 1,613 to 1,753 s each on 60 vCPUs (AMD EPYC, Intel Xeon)."]}